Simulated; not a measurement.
{"formula": "LaY2Ni6", "space_group": "P6/mmm", "property": "plasma frequency and Fermi velocity", "method": {"name": "r²SCAN", "program": "The DFT code and BoltzTraP2 26.3.1", "known_error": "In our tests on 28 metals, its plasma frequencies missed the measured ones by 13% in the median and were mostly too high, most of all in the magnets Fe and FeSn, at 1.7 and 2.6 times the measured."}, "notes": ["BoltzTraP2 interpolated the bands from 360 irreducible k-points. The sums over the Fermi surface are at 300 K, without spin–orbit coupling. The plasma frequency is Drude's, unscreened. All electrons are taken to have one mean free path λ, which isn't calculated. Correlations that make electrons heavier are left out.", "These are the figures of the magnetic order that is given, and can change much with that order."], "caution": "The crystal's structure or ground state is in some doubt; see the notes after the results.", "structure": {"cell": {"a": 6.889, "c": 3.884}, "sites": [["La", "1a", 0, 0, 0], ["Y", "2c", "1/3", "2/3", 0], ["Ni", "6k", 0.3359, 0, 0.5]], "relaxed_in": "r²SCAN", "starting_structure": "a calculated one from the Alexandria database"}, "values": {"plasma_frequency_eV": 2.95, "rms_fermi_velocity_1e5_m_per_s": 4.07, "resistivity_times_mean_free_path_1e-16_ohm_m2": 26.1, "lowest_plasma_frequency_eV": 2.88, "highest_plasma_frequency_eV": 2.98, "resistivity_times_mean_free_path_along_best_axis_1e-16_ohm_m2": 23.6, "resistivity_times_mean_free_path_along_worst_axis_1e-16_ohm_m2": 27.6}, "ground_state": {"method": "r²SCAN", "program": "dft", "energy_above_hull_meV_per_atom": 35, "magnetic_order": "antiferromagnetic"}, "notes_on_the_results": {"notes": ["The plasma frequency is 2.98 eV in the ab plane and 2.88 along c, with a root mean square of 2.95. On their own k-mesh, these sums have 0.36 states per eV and atom at the Fermi level.", "The resistivity times λ is 27.6 × 10⁻¹⁶ Ω m² in the ab plane and 23.6 along c, with a harmonic mean of 26.1.", "The remaining notes are on the crystal's structure and ground state.", "DFT often gives a metal weak moments that the real one lacks, so this one's may not be real."]}, "run_times": {"this_property": ["r²SCAN single point with band energies, 11 runs (18 atoms, 7×7×7 k-mesh, spin-polarised): from 30 s (bands at 32 k-points) to 83 s (bands at 160 k-points) on 16 vCPUs (AMD EPYC), summing to 11 min.", "BoltzTraP2, band interpolation and Boltzmann transport, 4 runs (18 atoms, 20 bands): from 5 s (32 irreducible k-points) to 7 s (360 irreducible k-points) on 4 vCPUs (AMD EPYC), summing to 23 s.", "Together these used 3.1 vCPU-hours."]}}